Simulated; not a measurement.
{"formula": "Ga7AlAs8", "space_group": "F-43m", "property": "a dopant's or impurity's charge states, levels and formation energy", "of": {"defect": "interstitial Cu"}, "series": ["Guests between the atoms in Ga7AlAs8 (F-43m)", "Cu between the atoms in different crystals"], "results": {"r²SCAN": {"method": {"name": "r²SCAN supercell at one k-point, searched from several starting structures in PBEsol, corrected for its size, and set against HSE06's band edges, with the energies of the states that are stable or nearly so from a larger supercell of 128 atoms at four k-points", "program": "VASP 6.6.1 for the supercells and the alignment of the band edges, and our DFT code for the host's permittivities, gap in HSE06 and competing phases, with our own scripts for the search, the relaxations and the size correction", "known_error": "As it's run here, against 10 measured levels of interstitials (all in Si or Ge), this method was 0.08 eV off on average, or 7% of the gap (18% at worst), where guessing mid-gap is 27% off. Any that it didn't find in the gap (2) count as at its edge. That passed our mark. The tests of the method as it's run here weren't blind: the calculation, and our rules for which values count, were refined after results on those cases had been seen, though nothing was fitted to them. Formation energies were checked only for 8 interstitial 3d metals in Si, and were 0.43 eV (16%) from measured ones on average, and mostly too low.", "formation_energies": "They are VASP's, all shifted by under 0.01 eV, which is our DFT code's difference from it on single points at a charge of +1, each with its own elements. That is because VASP's PAW files here are lighter."}, "values": {"host_band_gap_in_HSE06_eV": 1.48, "stable_charges": [1, -1], "further_charges_may_be_stable": true, "transition_levels": [{"charges": "+1/-1", "above_valence_band_eV": 1.45, "below_conduction_band_eV": 0.04}], "formation_energy_with_fermi_level_at_valence_band_top_eV": {"+1": 0.89, "-1": 3.79}, "formation_energy_with_fermi_level_in_mid_gap_eV": 1.63, "growth_for_these_energies": {"favours_the_defect": "most", "chemical_potentials_from_elements_at_0_K_eV": {"Cu": 0.0}, "in_equilibrium_with": ["elemental Cu"]}}, "bader_charges": {"method": "Bader's partition of r²SCAN's density in our DFT code, on VASP's structures and spins, in units of e. They are usually much smaller than formal charges.", "by_the_cell's_charge": {"+1": {"guest": 0.28, "nearest_neighbours": [{"element": "Ga", "count": 5, "mean_charge": 0.77, "in_the_perfect_crystal": 0.77}, {"element": "Al", "count": 1, "mean_charge": 2.11, "in_the_perfect_crystal": 2.1}, {"element": "As", "count": 4, "mean_charge": -0.96, "in_the_perfect_crystal": -0.94}]}, "−1": {"guest": 0.17, "nearest_neighbours": [{"element": "Ga", "count": 1, "mean_charge": 0.33, "in_the_perfect_crystal": 0.77}, {"element": "As", "count": 4, "mean_charge": -0.91, "in_the_perfect_crystal": -0.94}]}}}, "second_code": {"method": "Our DFT code repeated the stable states in r²SCAN as single points on VASP's structures and spins, with its own PAW files and its own energies of the elements. It then searched each for a lower electronic state, with the spin free and the atoms held. The structures, the band edges, any change in a larger supercell and any hydrogen-like estimate are taken from the first calculation, so those aren't checked.", "levels_above_valence_band": {"(+1/−1)": {"VASP_eV": 1.45, "dft_eV": 1.45, "difference_as_percent_of_the_gap": 0.0}}, "formation_energy_from_the_elements_in_mid_gap": {"VASP_eV": 1.63, "dft_eV": 1.63, "difference_as_percent": 0.1}, "search_by_charge": {"+1": "It found no state more than 0.05 eV lower.", "−1": "It found no state more than 0.05 eV lower."}}}, "HSE06": {"method": {"name": "HSE06 supercell at one k-point, with the atoms relaxed from where r²SCAN left them after a search in PBEsol, and corrected for its size, with r²SCAN's changes of energy in a larger supercell of 128 atoms at four k-points", "program": "Our DFT code, after the semilocal runs in VASP 6.6.1, with our own scripts for the search, the relaxations and the size correction", "known_error": "As it's run here, against 9 measured levels of interstitials (all in Si or Ge), this method was 0.13 eV off on average, or 12% of the gap (28% at worst), where guessing mid-gap is 26% off. Any that it didn't find in the gap (2) count as at its edge. That missed our pass mark, since it lacked over a fifth of the levels. It gave no value for 1 more. The tests of the method as it's run here weren't blind: the calculation, and our rules for which values count, were refined after results on those cases had been seen, though nothing was fitted to them."}, "values": {"host_band_gap_eV": 1.48, "stable_charges": [1, 0], "transition_levels": [{"charges": "+1/0", "rests_on": "a hydrogen-like model with r²SCAN's band mass", "above_valence_band_eV": 1.48, "below_conduction_band_eV": 0.0, "kind": "shallow donor"}]}}, "DD-RSH-CAM": {"method": {"name": "DD-RSH-CAM supercell at one k-point, with the atoms relaxed from where r²SCAN left them after a search in PBEsol, and corrected for its size, with r²SCAN's changes of energy in a larger supercell of 128 atoms at four k-points", "program": "Our DFT code, after the semilocal runs in VASP 6.6.1, with our own scripts for the search, the relaxations and the size correction", "known_error": "As it's run here, against 9 measured levels of interstitials (all in Si or Ge), this method was 0.23 eV off on average, or 20% of the gap (54% at worst), and mostly too high, where guessing mid-gap is 26% off. Any that it didn't find in the gap (2) count as at its edge. That missed our pass mark, since it lacked over a fifth of the levels. It gave no value for 1 more. The tests of the method as it's run here weren't blind: the calculation, and our rules for which values count, were refined after results on those cases had been seen, though nothing was fitted to them."}, "values": {"host_band_gap_eV": 1.71, "stable_charges": [1, 0], "transition_levels": [{"charges": "+1/0", "rests_on": "a hydrogen-like model with r²SCAN's band mass", "above_valence_band_eV": 1.71, "below_conduction_band_eV": 0.0, "kind": "shallow donor"}]}}}, "agreement": "The functionals r²SCAN, HSE06 and DD-RSH-CAM agree that this defect can turn positive (a donor level), but not on whether it can also turn negative (an acceptor level): in r²SCAN it is stable at a charge of +1 and −1; in HSE06 and DD-RSH-CAM at +1 and 0. A level counts here however deep it is, and needn't dope the crystal. Further charges may be stable in r²SCAN. The one level that can be compared is (+1/0): HSE06 and DD-RSH-CAM make it shallow by the same hydrogen-like model, and differ by under 1% of the gap. These results aren't independent: the hybrids start from r²SCAN's structures and spins, or from each other's, and try no other charge, and r²SCAN takes HSE06's band edges.", "formation_energy_from_the_elements_in_mid_gap": {"about": "The guest comes from its element at 0 K, and any atom that it replaces returns to its own, so no compound limits their chemical potentials. The Fermi level is in the middle of HSE06's gap, and each method has its own lowest charge there. The elements have r²SCAN's structures and magnetic orders in each method, but for weak moments and moves worth under 0.05 eV, and any change that r²SCAN found in a larger supercell is added in each. Unless it's noted otherwise, the r²SCAN and rev-vdW-DF2 values are VASP's, shifted by our DFT code's difference from it on single points in r²SCAN. The HSE06 value comes from the same code and supercells as its levels, with no dispersion forces. The rev-vdW-DF2 value comes from single points in VASP on r²SCAN's structures and spins, at each charge within 0.5 eV of the lowest in r²SCAN. HSE06's and rev-vdW-DF2's formation energies haven't been checked against measurements.", "r²SCAN": {"program": "VASP, shifted towards our DFT code", "charge": 1, "energy_eV": 1.63}, "HSE06": {"program": "our DFT code", "charge": 1, "energy_eV": 1.33, "by_charge_with_fermi_level_at_valence_band_top_eV": {"+1": 0.59}}, "rev-vdW-DF2": {"program": "VASP, shifted towards our DFT code", "charge": 1, "energy_eV": 1.59}, "agreement": {"on_the_sign": "they agree", "spread_eV": 0.3, "spread_as_percent_of_the_mean_size": 20}}, "explaining_quantities": {"about": "These are for the first supercell, and the charges that came out stable, except those whose energy is only an estimate. Each functional relaxes from the last one's structure, and stops once it's predicted to gain under 8 meV more (16 in r²SCAN, after its first step), so distances may be a few hundredths of an Å off its own minimum, or still the last one's. One k-point can split bonds that should be equal, by as much as 6% for a soft centre in a narrow gap, and so a splitting of that size doesn't show a real distortion. A guest's move off its site may be false too. Orbitals are Kohn–Sham ones at the supercell's one k-point, which misses the band edges, and count from that functional's own valence-band top with no correction for the cell's charge, so they aren't transition levels. The nearest atoms needn't all be bonded.", "host_band_edges_on_r²SCAN's_structure_with_the_mean_potentials_aligned": {"r²SCAN": {"valence_band_top_eV": 0.0, "conduction_band_bottom_eV": 1.06}, "HSE06": {"valence_band_top_eV": -0.17, "conduction_band_bottom_eV": 1.31}}, "host_static_permittivity_in_r²SCAN_principal_values": [13.1, 13.1, 13.1], "r²SCAN": {"moments_and_shares": "within VASP's atomic spheres", "by_charge": {"+1": {"no_atom_moved_in_this_functional": true, "nearest_atoms_Å": {"As": [2.47, 2.49, 2.51, 2.55], "Ga": [2.8, 2.86, 2.88, 2.9, 2.94], "Al": [2.82]}, "largest_move_of_a_host_atom_Å": 0.12, "the_cell's_moment_μB": 0, "highest_filled_orbital": {"eV": -0.19, "percent_on_the_guest": 4}, "lowest_empty_orbital": {"eV": 1.41, "percent_on_the_guest": 9}}, "-1": {"nearest_atoms_Å": {"As": [2.29, 2.49, 2.5, 2.51], "Ga": [2.36]}, "largest_move_of_a_host_atom_Å": 2.17, "the_cell's_moment_μB": 0, "highest_filled_orbital": {"eV": 0.49, "percent_on_the_guest": 12}, "lowest_empty_orbital": {"eV": 1.57, "percent_on_the_guest": 2}}}}, "HSE06": {"moments_and_shares": "Hirshfeld's and Voronoi's, in our DFT code", "by_charge": {"+1": {"no_atom_moved_in_this_functional": true, "nearest_atoms_Å": {"As": [2.47, 2.49, 2.51, 2.55], "Ga": [2.8, 2.86, 2.88, 2.9, 2.94], "Al": [2.82]}, "largest_move_of_a_host_atom_Å": 0.12, "the_cell's_moment_μB": 0, "highest_filled_orbital": {"eV": -0.22, "percent_on_the_guest": 2}, "lowest_empty_orbital": {"eV": 1.84, "percent_on_the_guest": 7}}}}, "DD-RSH-CAM": {"moments_and_shares": "Hirshfeld's and Voronoi's, in our DFT code", "by_charge": {"+1": {"nearest_atoms_Å": {"As": [2.48, 2.51, 2.52, 2.55], "Ga": [2.82, 2.87, 2.88, 2.91, 2.94], "Al": [2.84]}, "largest_move_of_a_host_atom_Å": 0.12, "the_cell's_moment_μB": 0, "highest_filled_orbital": {"eV": -0.23, "percent_on_the_guest": 1}, "lowest_empty_orbital": {"eV": 1.97, "percent_on_the_guest": 6}}}}}, "structure": {"host": {"relaxed_in": "r²SCAN", "relaxed_by": "our DFT code", "cell": {"a": 11.34}, "sites": [["Ga", "4a", 0, 0, 0], ["Ga", "24g", 0.0002, 0.25, 0.25], ["Al", "4b", 0.5, 0.5, 0.5], ["As", "16e", 0.3751, 0.3751, 0.3751], ["As", "16e", 0.875, 0.875, 0.875]], "starting_structure": "an ordered model of a disordered alloy, made by putting other elements into a structure from the Materials Project or the Crystallography Open Database and relaxing it with the learned potential PET-OMat"}, "defect_in_r²SCAN": {"supercell_vectors_Å": [[0.0, 11.34, 0.0], [-11.34, 0.0, 0.0], [0.0, 0.0, 11.34]], "the_16_nearest_atoms_from_the_guest_by_charge_Å": {"+1": [["As", -1.46, -1.39, 1.42], ["As", 1.45, -1.38, -1.48], ["As", 1.43, 1.5, 1.4], ["As", -1.43, 1.51, -1.47], ["Ga", 0.0, -2.8, -0.04], ["Al", -0.01, 0.06, 2.82], ["Ga", -2.86, 0.06, -0.03], ["Ga", 2.88, 0.07, -0.04], ["Ga", 0.0, 0.07, -2.9], ["Ga", 0.01, 2.94, -0.04], ["As", 1.42, -4.19, 1.39], ["As", 1.42, -1.35, 4.21], ["As", -1.42, -4.18, -1.46], ["As", 4.25, -1.36, 1.39], ["As", -1.42, 1.49, 4.21], ["As", -4.25, -1.36, -1.46]], "-1": [["As", 1.32, 1.32, -1.32], ["Ga", -1.38, -1.35, 1.36], ["As", 1.34, -1.49, 1.48], ["As", -1.5, 1.35, 1.48], ["As", -1.5, -1.49, -1.35], ["Ga", 2.71, 2.72, 0.07], ["Ga", -0.08, 2.72, -2.72], ["Ga", 2.71, -0.07, -2.73], ["Al", -0.12, 2.72, 2.95], ["Ga", 2.73, -0.12, 2.94], ["Al", -0.12, -2.95, -2.72], ["Ga", 2.72, -2.96, 0.11], ["Ga", -2.96, 2.72, 0.1], ["Ga", -2.96, -0.12, -2.73], ["Ga", -0.02, -2.98, 2.97], ["Ga", -2.98, -2.98, 0.01]]}}}, "notes": {"on all the methods": ["Charges from +3 to −3 were calculated, in a supercell of 64 atoms whose images lie 11.3 Å apart. There, at one mean-value k-point, away from Γ, VASP relaxed 115 defect structures with PBEsol, and then, with r²SCAN, the best at each charge that the defect held. A relaxation stops, often at its first step in the second functional, once it is predicted to gain under 4 meV more in the first or 8 meV in the second (16 after its first step), and that gain is counted. One that runs out of steps may have up to 50 meV left. The size correction (after Kumagai and Oba) uses a static permittivity of 13.1. Of the structures in PBEsol, 60 began from random places, at charges of +1, 0 and −1, and 29 of these came to no usable end. An earlier best structure at each such charge was also relaxed further in PBEsol, towards a tolerance of 0.2 meV. Where PBEsol left other forms near the best there, the lowest few were relaxed in r²SCAN too. Last, four in PBEsol began from the best structure of a nearby charge. That stage, with its finds carried to nearby charges, lowered the first supercell's own state by 0.89 eV at −1.", "Only its likeliest places and some random ones were calculated, so a lower one may have been missed.", "A guest that takes a host atom's site, and leaves that atom between the others, can count as this defect too, but the search often misses such forms. The values aren't compared with those of the two as separate defects, which may cost less.", "Only the nearest neighbours are listed, so longer bonds may be left out.", "Every value leaves out spin–orbit coupling, which in r²SCAN narrows the host's gap by 0.10 eV (10%).", "The host was relaxed with its symmetry kept. On a coarser k-mesh that both codes took, VASP's gap with the supercell's PAW files differs from our DFT code's in HSE06 by −0.015 eV (−1.0%), and in DD-RSH-CAM by −0.066 eV (−3.8%). The conduction-band bottom is set by our DFT code's gap, so depths below it from VASP's cells would change by as much against VASP's own.", "DD-RSH-CAM's share of exact exchange comes from the electronic permittivity in r²SCAN, and wasn't made self-consistent. Fitted to the screening in the random-phase approximation on r²SCAN's bands, its inverse range is 1.20 Å⁻¹.", "The search can still miss a lower structure. In 91 settled defects of a random sample, twelve further random starting structures at each charge that they held lowered the least energy at some Fermi level by over 0.1 eV in 11, in r²SCAN's first supercell. The median of those falls was 0.4 eV (17% of the gap), and the largest 1.9 eV. Counting unstable charges too, 27 of 424 states fell by over 0.1 eV. This record's search had one more round than was tested there, and how often that still misses a structure wasn't measured.", "To scale any error here, 0.1 eV is 6.7% of this crystal's gap in HSE06. The tests and other runs of ours that the methods' notes cite mostly used earlier builds of the programs."], "on r²SCAN": ["Aligned by the mean electrostatic potential, HSE06's valence-band top lies 0.17 eV below r²SCAN's, and its conduction-band bottom 0.25 eV above r²SCAN's, whose gap is 1.06 eV with the supercell's settings. Unless it is said below, a deep level stays put while those edges move, so its depth changes by that edge's shift.", "With r²SCAN, VASP also relaxed the states that are stable or nearly so in a larger supercell, of 128 atoms whose images lie 16.0 Å apart, and corrected them likewise. That changed their energies by 0.00 eV at +1, +0.05 eV at 0 and +0.02 eV at −1. In that cell they and the perfect crystal were last relaxed with four k-points in place of one, which by itself changed their energies by up to 0.01 eV, except that a state with a trapped or a widely spread carrier kept one, and takes that change from a state without it. The results include those changes, while the structures are the first cell's. Any other charge takes the change of the nearest one that was repeated. Counting from the valence-band top, the first cell alone gave (+1/−1) at 1.44 eV.", "The level (+1/−1) takes more than one electron at once, but there the charge 0 lies 0.03 eV higher by a hydrogen-like estimate, so near that a negative U isn't shown.", "At a charge of +1, it has 4 As at 2.47 to 2.55 Å, 5 Ga at 2.80 to 2.94 Å and 1 Al at 2.82 Å. At a charge of −1, it has 4 As at 2.29 to 2.51 Å and 1 Ga at 2.36 Å, and one Ga atom has moved 2.2 Å away from it.", "Where Cu has a partly filled d or f shell, its levels are less sure, since r²SCAN misplaces such a shell.", "The level (+1/−1) lies inside r²SCAN's own conduction band, and would leave the gap if it moved with that edge to HSE06's. The level (+1/−1) lies so near the conduction-band bottom that the charge −1 may not be stable.", "The chemical potentials rest on energies at 0 K in r²SCAN, by our DFT code, of the elements, the host and any competing phases, each relaxed within its symmetry and searched for lower magnetic states in small cells. Those phases were picked from lists of known and predicted crystals by earlier calculations and learned potentials' estimates, so one may have been missed. Unmeasured cells that seem to be only the host with a little of the guest weren't counted.", "At a charge of −1 it has in effect taken one Ga's site in the first supercell, so the atom without a site is the host's."], "on HSE06": ["Our DFT code then relaxed the perfect cell and three of the defect's structures in HSE06, on the same lattice. The perfect cell's atoms hardly moved. The valence-band top and the gap of 1.48 eV are HSE06's by our DFT code for the crystal's own cell, whose atoms were relaxed likewise, but on a k-mesh and with its symmetry kept. That hardly changed the gap.", "At each structure's end our DFT code searched for a lower electronic state, with the net spin free. The atoms were held in that search, so it can miss a state that is lower only once they have moved. For the states that count it found none more than 0.03 eV lower.", "With r²SCAN, VASP also relaxed the states that are stable or nearly so in a larger supercell, of 128 atoms whose images lie 16.0 Å apart, and corrected them likewise. That changed their energies by 0.00 eV at +1, +0.05 eV at 0 and +0.02 eV at −1. In that cell they and the perfect crystal were last relaxed with four k-points in place of one, which by itself changed their energies by up to 0.01 eV, except that a state with a trapped or a widely spread carrier kept one, and takes that change from a state without it. HSE06 wasn't run in that cell, and its energies at those charges are given the same changes. Any other charge takes the change of the nearest one that was repeated.", "As the Fermi level rises through the gap, the defect's charge goes from +1 to 0. (+1/0) is shallow: no deeper state of its electron was found, and a hydrogen-like model with a calculated band mass of 0.082 free-electron masses binds it by under 0.01 eV. No negative state was found to be stable in the gap (though the crossing (+1/−1) lies only 0.08 eV inside the conduction band).", "Counting from the valence-band top, the study from r²SCAN's energies, in the same gap, has (+1/−1) at 1.45 eV.", "At a charge of +1, it has 4 As at 2.47 to 2.55 Å, 5 Ga at 2.80 to 2.94 Å and 1 Al at 2.82 Å.", "At a charge of −1 it can rearrange, but the best such structure that was found misses being stable by 0.16 eV where it comes nearest: it has 4 As at 2.30 to 2.53 Å and 1 Ga at 2.36 Å, and one Ga atom has moved 2.2 Å away from it.", "The defect's own relaxation in HSE06 gained 0.00 eV at +1, 0.01 eV at 0 and 0.02 eV at −1.", "Where Cu has a partly filled d or f shell, its levels are less sure, since its starting structures and spins come from semilocal functionals, and a hybrid too can misplace such a shell.", "A shallow level's depth isn't the hybrid's own, since the model takes the mass and permittivity that the study in r²SCAN used."], "on DD-RSH-CAM": ["Our DFT code then relaxed the perfect cell and three of the defect's structures in DD-RSH-CAM, on the same lattice. The perfect cell's atoms moved by up to 0.01 Å, which gained 0.00 eV, and the defect's structures were given the same moves beforehand. The valence-band top and the gap of 1.71 eV are DD-RSH-CAM's by our DFT code for the crystal's own cell, whose atoms were relaxed likewise, but on a k-mesh and with its symmetry kept. That hardly changed the gap. DD-RSH-CAM's share of exact exchange falls from 100% at short range to 9% at long range, which is the inverse of the crystal's electronic permittivity, and is half way between at 0.4 Å.", "At each structure's end our DFT code searched for a lower electronic state, with the net spin free. The atoms were held in that search, so it can miss a state that is lower only once they have moved. For the states that count it found none more than 0.03 eV lower.", "With r²SCAN, VASP also relaxed the states that are stable or nearly so in a larger supercell, of 128 atoms whose images lie 16.0 Å apart, and corrected them likewise. That changed their energies by 0.00 eV at +1, +0.05 eV at 0 and +0.02 eV at −1. In that cell they and the perfect crystal were last relaxed with four k-points in place of one, which by itself changed their energies by up to 0.01 eV, except that a state with a trapped or a widely spread carrier kept one, and takes that change from a state without it. DD-RSH-CAM wasn't run in that cell, and its energies at those charges are given the same changes. Any other charge takes the change of the nearest one that was repeated.", "As the Fermi level rises through the gap, the defect's charge goes from +1 to 0. (+1/0) is shallow: no deeper state of its electron was found, and a hydrogen-like model with a calculated band mass of 0.082 free-electron masses binds it by under 0.01 eV. No negative state was found to be stable in the gap (though −1 misses by under 0.01 eV).", "Counting from the valence-band top, the study from r²SCAN's energies, in HSE06's gap of 1.5 eV, has (+1/−1) at 1.45 eV. That puts (+1/−1) 0.04 eV below HSE06's conduction-band bottom.", "At a charge of +1, it has 4 As at 2.48 to 2.55 Å, 5 Ga at 2.82 to 2.94 Å and 1 Al at 2.84 Å.", "At a charge of −1 it can rearrange, but the best such structure that was found misses being stable by 0.00 eV where it comes nearest: it has 4 As at 2.30 to 2.56 Å and 1 Ga at 2.38 Å, and one Ga atom has moved 2.1 Å away from it.", "The defect's own relaxation in DD-RSH-CAM gained 0.01 eV at +1, 0.01 eV at 0 and 0.05 eV at −1.", "Where Cu has a partly filled d or f shell, its levels are less sure, since its starting structures and spins come from semilocal functionals, and a hybrid too can misplace such a shell.", "A shallow level's depth isn't the hybrid's own, since the model takes the mass and permittivity that the study in r²SCAN used."]}, "run_times": ["HSE06 single point, with a search for lower states, in our DFT code (64 atoms): 328 s on 8 vCPUs (AMD EPYC).", "HSE06 relaxation, with a search for lower states, in our DFT code, 4 runs (64 to 65 atoms): 191 to 1,143 s each on 8 vCPUs (Intel Xeon).", "HSE06 band edges of the host in our DFT code, 2 runs (16 atoms): 33 s each on 16 vCPUs (AMD EPYC).", "HSE06 relaxation of the host's own cell in our DFT code (16 atoms): 37 s on 16 vCPUs (Intel Xeon).", "DD-RSH-CAM single point, with a search for lower states, in our DFT code (64 atoms): 414 s on 8 vCPUs (AMD EPYC).", "DD-RSH-CAM relaxation, with a search for lower states, in our DFT code, 4 runs (64 to 65 atoms): 244 to 1,081 s each on 8 vCPUs (AMD EPYC, Intel Xeon).", "DD-RSH-CAM band edges of the host in our DFT code, 2 runs (16 atoms): 34 to 36 s each on 16 vCPUs (AMD EPYC).", "DD-RSH-CAM relaxation of the host's own cell in our DFT code (16 atoms): 61 s on 8 vCPUs (AMD EPYC).", "HSE06 single point of a reference in our DFT code (1 atoms): 14 s on 8 vCPUs (AMD EPYC).", "r²SCAN single point, with a search for lower states, in our DFT code, 3 runs (64 to 65 atoms): 46 to 149 s each on 8 vCPUs (AMD EPYC, Intel Xeon).", "r²SCAN single point of a reference in our DFT code (1 atoms): 4 s on 8 vCPUs (AMD EPYC)."]}